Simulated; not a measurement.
{"formula": "Cu3P2S8", "space_group": "P-3m1", "property": "lattice thermal conductivity", "of": {"temperature_K": 600}, "method": {"name": "the phonons' Boltzmann equation with three-phonon, four-phonon and isotope scattering but none by electrons or spins, and wave-like tunnelling between branches, on forces from r²SCAN+rVV10", "program": "The DFT code, phono3py 4.13 and FourPhonon 1.3, with our own scripts for the force constants", "known_error": "In our tests near 300 K, some in PBEsol, crystals that were too anharmonic for this method or had imaginary modes came out at 0.3 to 4 times the measured value."}, "notes": ["The crystal is taken as perfectly ordered, and any mixing of its elements on one kind of site, as in a solid solution, would usually lower the conductivity, and greatly if their masses differ widely.", "The forces are those of the ferromagnetic state that was calculated, at 0 K. Heat that the spins carry is left out, and so is their scattering of phonons. That scattering would lower the lattice's part, above all where the spins are disordered. In r²SCAN+rVV10 the crystal has no gap, or one of under 0.1 eV. Heat that electrons carry, which is most of a good metal's, is left out, and so is their scattering of phonons. In our test, InAs, InSb and black phosphorus, whose calculated gaps are under 0.1 eV, came within 13% of their measured conductivities. Cu, TiC and θ-TaN came within 15% of the lattice's part in published calculations that have that scattering, but W was 4 times as high. Al was about 2 to 3.5 times as high as published even without it. TiN, HfN, TaC and NbC, which were checked for their high values, were 4 to 9 times as high as published lattice parts.", "An element's sites are numbered in the order in which the structure lists them.", "The supercells' electrons are smeared by 0.2 eV, which weakens any anomaly that comes from the Fermi surface.", "Wavevectors q are in the reciprocal axes of the conventional cell.", "The remaining notes are on the crystal's structure and ground state.", "r²SCAN+rVV10 can give a metal moments that are too large, or that the real one lacks, and can choose the wrong order."], "caution": "Some of these results are doubtful; see the notes after them.", "structure": {"cell": {"a": 7.296, "c": 5.901}, "sites": [["Cu", "3e", 0.5, 0, 0], ["P", "2d", "1/3", "2/3", 0.367], ["S", "2d", "1/3", "2/3", 0.7001], ["S", "6i", 0.1855, 0.8145, 0.2136]], "relaxed_in": "r²SCAN+rVV10", "starting_structure": "a calculated one from the Open Quantum Materials Database"}, "values": {"conductivity_W_per_m_K": null}, "ground_state": {"method": "r²SCAN+rVV10", "program": "dft", "energy_above_hull_meV_per_atom": 64, "magnetic_order": "ferromagnetic", "kind_of_order_is_decided_in_this_method": false}, "notes_on_the_results": {"notes": ["The conductivity isn't settled, since at 600 K the calculated widths of its phonons are on average 24.9% of their frequencies, counting none as over 100%, and we trust this perturbation theory only up to 8%. Without four-phonon scattering, whose calculated rates are unsure once they are so high, the mean width would be 6.7%. The fitted force constants give no imaginary phonon.", "The solution itself came to 0.42 W/(m K), as a mean over directions. That and the figures below may be far off, and count as no values. In our tests, crystals that were too anharmonic mostly came out at 0.4 to 0.9 times their measured conductivities, but CuI at 4 times. The force constants were fitted to the forces in 88 randomly displaced supercells, without the long-range forces of Born charges, which need a gap.", "By direction, the solution came to 0.41 W/(m K) in the plane of a and b, and 0.45 along c.", "The heat capacity is 1.91 MJ/(m³ K). In displacements as large as classical thermal motion's, the cubic forces are 28% of the harmonic ones. The strongest bonds set that figure, which says little of a loosely held atom. Over all the modes, most of which carry little heat, the phonons' widths are on average 24.9% of their frequencies, and would be 6.7% without four-phonon scattering. Four-phonon collisions make 66% of the scattering of those that carry the heat.", "Half of the heat is carried by phonons below 32 cm⁻¹, and nine tenths below 197, in a spectrum that reaches 620 and whose widest gap runs from 286 to 415. Half is carried by free paths of over 1.1 nm, in modes that hold 0.72% of the heat capacity. Half is carried by phonons that are faster than 1.7 km/s, and half by those that live longer than 0.79 ps. These medians follow whichever modes still carry the heat, so more scattering can raise them.", "By frequency, in steps of 50 cm⁻¹ from zero, the shares of the heat are 57, 20, 7, 6, 3 and 4%, with 2% above 300. By branch, counted from the lowest at each wavevector, the first 6 carry 18, 25, 13, 7, 8 and 2%, and the other 33 together 27%.", "These are the 8 modes with the largest shares of the heat on this mesh of 729 wavevectors, each with its number of equivalent wavevectors, its frequency, speed and lifetime, and their joint share: branch 2 at q = (1/9, 0, 0), ×6, 12 cm⁻¹, 2.1 km/s, 16 ps, 13.1%; branch 3 at q = (1/9, 0, 0), ×6, 20 cm⁻¹, 3.4 km/s, 4.7 ps, 9.9%; branch 1 at q = (1/9, 0, 0), ×6, 11 cm⁻¹, 1.9 km/s, 8.6 ps, 5.8%; branch 1 at q = (1/9, 1/9, 0), ×6, 18 cm⁻¹, 1.8 km/s, 9.9 ps, 4.5%; branch 2 at q = (1/9, 1/9, 1/9), ×12, 25 cm⁻¹, 2.0 km/s, 2.5 ps, 2.8%; branch 1 at q = (2/9, 1/9, 0), ×12, 27 cm⁻¹, 1.6 km/s, 3.1 ps, 2.0%; branch 2 at q = (1/9, 1/9, 0), ×6, 23 cm⁻¹, 2.2 km/s, 2.2 ps, 1.7%; branch 1 at q = (2/9, 0, 0), ×6, 21 cm⁻¹, 1.6 km/s, 4.3 ps, 1.6%. The modes nearest Γ also stand for the longer waves that the mesh misses, so their shares, and those of the lowest frequencies, depend on the mesh. The four-phonon rates are sampled at random, so the lifetime and share of a mode that is scattered mostly that way can be far off.", "It would be 113% higher without four-phonon scattering, the same with one isotope of each element, and the same by relaxation times. Tunnelling between modes gives 74% of it, or 0.31 W/(m K), which is left out of the shares of the heat above. Our own correction for the longest sound waves, which phono3py's mesh samples poorly, gives 3% of the conductivity. In grains of 100 nm, whose walls scatter every phonon, it is 0.41 W/(m K), or 98% as much. That includes 0.31 W/(m K) of tunnelling, which was calculated again with the walls' scattering added to the modes' widths. Of the heat in those grains, tunnelling aside, half is carried below 42 cm⁻¹ and nine tenths below 202, and the lowest three branches carry 52%. With tunnelling, the conductivity within such a grain is 0.40 W/(m K) along a, 0.40 along b and 0.45 along c. Tunnelling isn't calculated again for the mean values without four-phonon scattering and with one isotope of each element, but is held at 0.31 W/(m K).", "By the fitted force constants, the lowest optical mode at Γ is 37 cm⁻¹, with 90% of its kinetic energy on Cu; and the lowest mode of the waves that double the cell, at A, is 5 cm⁻¹, with 82% of its kinetic energy on Cu and 17% on S (11% on S2). Under 40 cm⁻¹ the fit can be off by tens of cm⁻¹, and can hide a weak instability. A mode can be low because its atoms are heavy, so these shares needn't show which atom is held most loosely.", "At 600 K its phonons are strongly damped. Heat then also shifts their frequencies, which is left out, and can change the value by a third or more.", "In its harmonic spectrum, by frozen waves, a mode at Γ or on the zone's boundary is too soft, beside the calculation's noise, to be sure of its frequency or that it's real.", "The remaining notes are on the crystal's structure and ground state.", "The crystal's relaxation moved far from the starting structure.", "The crystal's strongest bonds, judged by their lengths, formed layers before its relaxation, and now form a three-dimensional network.", "The magnetic order is undecided, since the lowest states are too close to rank with confidence.", "The gap depends on the order: in r²SCAN+rVV10 and on the same k-points, another state, with opposed spins and no net moment, has a gap of 0.27 eV.", "The ground state's bands, in r²SCAN+rVV10, touch or overlap only slightly, and that functional can close a real gap."]}, "run_times": {"this_property": ["Drawing of randomly displaced supercells: 2 s on 4 vCPUs (AMD EPYC).", "r²SCAN+rVV10 single point, 92 runs (spin-polarised): from 28 s (39 atoms, 20 k-points) to 7.0 min (65 atoms, 50 k-points) on 16 vCPUs, summing to 2.1 h.", "phono3py and FourPhonon, phonon Boltzmann transport with three-phonon scattering and randomly sampled four-phonon processes, after a fit of force constants to given forces (13 atoms, 729 three-phonon q-points): 3.8 min on 16 vCPUs (Intel Xeon).", "Together these used 35 vCPU-hours."]}}